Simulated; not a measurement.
{"formula": "SrAg2In", "space_group": "Pnma", "property": "relaxed structure and formation energy", "method": {"name": "r²SCAN", "program": "dft", "known_error": "On alloys and other crystals with few anions or none in our tests, it missed measured formation enthalpies by 0.05 eV per atom and volumes by 1.5% on average. Its competing phases and elements may have used any of our builds. Put on one zero, their energies agreed within 0.13 meV per atom in nine of ten, but about one magnetic run in fifty ended in another state."}, "notes": ["A learned potential took the relaxation's first steps, and DFT finished it. No distortion of lower symmetry was looked for, except any that an order of spins or orbitals brings, so the crystal may be unstable against one.", "The hull is built from a list of measured and predicted phases of these elements, in the same method. Most of those were relaxed by a learned potential and then loosely by DFT, which in a few left the potential's cell as it was.", "In our tests the cohesive energies of 22 transition metals missed by 0.4 eV per atom on average, and a compound carries its elements' errors in proportion.", "The states at the Fermi level are averaged over about 0.1 eV.", "The formation energy is relative to fcc Sr (ferromagnetic in r²SCAN, unlike the real metal; the moments lower that metal by about 8 meV per Sr atom), fcc Ag and tetragonal In."], "structure": {"cell": {"a": 8.135, "b": 7.437, "c": 6.692}, "sites": [["Sr", "4c", 0.0221, 0.25, 0.156], ["Ag", "8d", 0.1723, 0.0571, 0.5704], ["In", "4c", 0.3667, 0.25, 0.8376]], "relaxed_in": "r²SCAN", "before_relaxation": {"source": "a calculated one from the Alexandria database", "space_group": "Pnma", "cell": {"a": 8.215, "b": 7.588, "c": 6.656}, "sites": [["Sr", "4c", 0.0234, 0.25, 0.155], ["Ag", "8d", 0.1769, 0.0564, 0.5722], ["In", "4c", 0.3716, 0.25, 0.8418]]}}, "values": {"formation_energy_eV_per_atom": -0.319, "energy_above_hull_meV_per_atom": 41, "cohesive_energy_eV_per_atom": 2.8, "band_gap_eV": 0.0, "states_at_fermi_level_per_eV_per_atom": 0.33, "unenhanced_sommerfeld_coefficient_mJ_per_K2_per_mol_of_atoms": 0.78, "density_g_per_cm3": 6.86, "volume_Å3_per_atom": 25.3, "magnetic_order": "none", "dimensions_of_bonding": 3, "is_polar": false, "nearest_neighbours_Å": {"Ag–In": 2.78, "Sr–Ag": 3.33}, "neighbours": {"Sr": "8 Ag at 3.33 to 3.53 Å, 5 In at 3.52 to 4.02 Å and 4 Sr (2 at 4.26 and 2 at 4.28 Å)", "Ag": "3 In (2 at 2.78 and 1 at 2.94 Å), 2 Ag at 2.87 and 3.08 Å and 4 Sr at 3.33 to 3.53 Å", "In": "6 Ag (4 at 2.78 and 2 at 2.94 Å) and 3 Sr (1 at 3.52, 1 at 3.54 and 1 at 3.62 Å)"}, "lowest_mixture_of_other_formulas": [{"formula": "SrAg5", "space_group": "P6/mmm", "share_of_atoms": 0.5, "formation_energy_eV_per_atom": -0.181, "structure_is_from": "the Materials Project"}, {"formula": "SrIn2", "space_group": "P6_3/mmc", "share_of_atoms": 0.25, "formation_energy_eV_per_atom": -0.621, "structure_is_from": "the Materials Project"}, {"formula": "SrAgIn", "space_group": "Imm2", "share_of_atoms": 0.25, "formation_energy_eV_per_atom": -0.459, "structure_is_from": "OQMD"}], "energy_above_that_mixture_meV_per_atom": 41}, "notes_on_the_results": {"notes": ["Learned potentials relaxed some other structures of this formula and put them higher, and DFT didn't calculate them. The nearest is in space group Fm-3m, and is estimated to lie about 70 meV per atom higher.", "The relaxed crystal is itself among the listed phases, one from Alexandria.", "No lower state came from starting with parallel spins."]}, "run_times": {"relaxation_and_ground_state": ["The learned potential PET-MAD, first guess at the structure, which DFT may not use (16 atoms): 11 s on 4 vCPUs (AMD EPYC).", "r²SCAN single point, 2 runs (16 atoms): 22 s (24 k-points, spin-polarised) and 23 s (96 k-points, light settings) on 4 vCPUs.", "r²SCAN single point, 3 runs (16 atoms): from 11 s (96 k-points, spin-polarised, light settings) to 17 s (240 k-points) on 16 vCPUs (AMD EPYC), summing to 41 s.", "r²SCAN relaxation (16 atoms, 96 k-points, 5 steps): 16 s on 16 vCPUs (AMD EPYC).", "r²SCAN single point with band energies (16 atoms, 120 k-points, bands at 120 k-points): 31 s on 16 vCPUs (Intel Xeon).", "Together these used 27 vCPU-minutes."]}}